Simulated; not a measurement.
{"formula": "Sb2S3", "space_group": "C2/m", "property": "point defect", "of": {"defect": "interstitial Sb"}, "method": {"name": "DD-RSH-CAM supercell at one k-point, with the atoms held where r²SCAN+rVV10 left them after a search in PBEsol, and corrected for its size", "program": "VASP 6.6.1, with our DFT code for the band gap and the permittivities, and pydefect 0.10.1 for the correction", "known_error": "This sort of defect wasn't checked systematically, but donors' levels deeper than 0.1 eV were 0.4 eV from measured ones on average, and anion vacancies' 0.2 eV."}, "notes": ["Charges from +3 to +1 were calculated, in a supercell of 50 atoms whose images lie 9.5 Å apart. There, at one mean-value k-point, away from Γ, VASP relaxed 16 defect structures with PBEsol, and then, with r²SCAN+rVV10, the best at each charge that the defect held. A relaxation stops, often at its first step in the second functional, once it is predicted to gain under 4 meV more in the first or 8 meV in the second, and that gain is counted. One that runs out of steps may have up to 50 meV left. The size correction (after Kumagai and Oba) uses a static permittivity of 7 to 92 by axis.", "Only its likeliest places were calculated, so a lower one may have been missed. Only the nearest neighbours are listed, so longer bonds may be left out.", "The remaining notes are on the crystal's structure and ground state.", "The gap in r²SCAN+rVV10 is typically 20 to 30% too narrow, by our tests."], "caution": "Some of these results are doubtful; see the notes after them.", "values": {"host_band_gap_eV": 1.84, "stable_charges": null, "transition_levels": [{"charges": "+3/+1", "above_valence_band_eV": null, "below_conduction_band_eV": null}, {"charges": "+1/0", "above_valence_band_eV": null, "below_conduction_band_eV": null}]}, "structure": {"cell": {"a": 14.374, "b": 3.793, "c": 9.482, "beta": 97.82}, "sites": [["Sb", "4i", 0.0068, 0, 0.2928], ["Sb", "4i", 0.2461, 0, 0.6832], ["S", "4i", 0.1509, 0, 0.1715], ["S", "4i", 0.3533, 0, 0.5034], ["S", "4i", 0.4301, 0, 0.1468]], "relaxed_in": "r²SCAN+rVV10", "starting_structure": "a guess, made by putting other elements into another crystal's structure, and relaxing or resizing it with learned potentials"}, "ground_state": {"method": "r²SCAN+rVV10", "program": "our DFT code", "energy_above_hull_meV_per_atom": 41, "magnetic_order": "none"}, "notes_on_the_results": {"notes": ["VASP then ran DD-RSH-CAM on two of the defect's structures and on the perfect cell, with the atoms held. Those are the states that were stable in r²SCAN or might become so, and the hybrid hasn't tested any other charge. The valence-band top is the perfect cell's highest level, moved by r²SCAN's step from its k-point to the true top, and the gap of 1.8 eV is DD-RSH-CAM's by our DFT code. These values leave out spin–orbit coupling, which narrows the ground state's gap by 0.04 eV. DD-RSH-CAM's share of exact exchange falls from 100% at short range to 11% at long range, which is the inverse of the crystal's electronic permittivity, and is half way between at 0.4 Å.", "The study in r²SCAN has these doubts. No charge more negative than +1 was calculated. The defect may rearrange again to take more carriers, so which of those are stable isn't known. The hybrid ran only on its structures, so a level beside a charge of 0 isn't settled here either.", "As the Fermi level rises through the gap, the defect's charge seems to go from +3 to +1, then 0. (+3/+1) isn't settled: at a charge of +2, the search for a trapped electron found only one that has at most a quarter of its orbital on any one atom, and whose depth this method can't give. Such a carrier can still be a small polaron that one atom shares with its neighbours. By r²SCAN or r²SCAN+rVV10, with the self-interaction taken out, most that we examined had over two thirds of their orbital on seven atoms. Whatever that state's energy, the charges +3 and +1 cross 1.01 eV above the valence-band top and 0.83 eV below the conduction-band bottom. The charge of +1 may not be stable at all, since the state at a charge of +2 may lie lower. (+1/0) is shallow: no supercell had that charge, and a hydrogen-like model with a calculated band mass of 0.42 free-electron masses binds it by roughly 0.01 eV. No negative state was found to be stable in the gap.", "Counting from the valence-band top, the study from r²SCAN+rVV10's energies, in HSE06's gap of 1.8 eV, has (+3/+1) unsettled at 1.01 eV; (+1/0) shallow, about 0.01 eV from the conduction-band bottom by a hydrogen-like model. Not all of that study's levels are settled.", "At a charge of +3, it has 6 S at 2.68 Å and 2 Sb at 3.24 Å. At a charge of +1, it has 4 S at 2.57 to 2.90 Å and 1 Sb at 2.82 Å, and 2 S atoms have moved 0.9 to 1.1 Å off their sites.", "No run was made at a charge of 0, so a deeper state there isn't ruled out. No run was made at a negative charge, since the search stops where PBEsol shows no level of the defect's own for more electrons, so such a state isn't ruled out. The search stops at a charge of +3, though the defect has more electrons to lose. So a level may be missing where the Fermi level is low.", "The remaining notes are on the crystal's structure and ground state.", "Started from a learned potential's guess instead, DFT relaxes the crystal into another form, with space group C2/m and 24.91 Å³ per atom, which is 13 meV per atom lower.", "The crystal lies 41 meV per atom above another structure of this formula, one from the Materials Project in space group Pnma."]}, "run_times": {"this_property": ["Our DFT code, r²SCAN DFPT permittivity and Born charges with their ground state (10 atoms, 108 k-points, further k-points of its own for the field's response): 33 s on 16 vCPUs (AMD EPYC).", "Our DFT code, RPA@r²SCAN dielectric matrix at one q-point with its ground state (10 atoms, 3 k-points, 1,068 empty bands, 150 eV screening cutoff): 24 s on 16 vCPUs (AMD EPYC).", "Our DFT code, DD-RSH-CAM single point (10 atoms, 60 k-points): 69 s on 16 vCPUs (AMD EPYC).", "Our DFT code, DD-RSH-CAM's screened stand-in single point with band energies (10 atoms, 60 k-points, bands at 6 k-points): 2.9 min on 16 vCPUs (AMD EPYC).", "Our DFT code, r²SCAN single point, 2 runs (10 atoms): 8 s (40 k-points) and 14 s (144 k-points) on 4 vCPUs (AMD EPYC).", "Our DFT code, r²SCAN single point with band energies (10 atoms, 40 k-points, bands at 98 k-points): 8 s on 16 vCPUs (AMD EPYC).", "Our DFT code, r²SCAN single point with band energies, 4 runs (10 atoms): from 8 s (40 k-points, bands at 10 k-points) to 21 s (80 k-points, bands at 4 k-points) on 4 vCPUs (AMD EPYC), summing to 55 s.", "Our DFT code, HSE06 single point with band energies (10 atoms, 60 k-points, bands at 6 k-points): 2.8 min on 16 vCPUs (AMD EPYC).", "Our DFT code, r²SCAN DFPT Γ-point phonons, permittivity and Born charges with their ground state (10 atoms, 108 k-points, further k-points of its own for the field's response): 50 s on 16 vCPUs (AMD EPYC).", "Our DFT code, r²SCAN DFPT Γ-point phonons with their ground state (10 atoms, 432 k-points): 79 s on 16 vCPUs (AMD EPYC).", "pydefect, finite-size charge corrections, 25 runs: 2 to 10 s each on 4 vCPUs (AMD EPYC), summing to 90 s.", "Its runs, timed or not, include those on the perfect crystal, and the semilocal search for the defect's structures."]}}